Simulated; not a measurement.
{"formula": "Ni12CuB5", "space_group": "Immm", "property": "relaxed structure and formation energy", "method": {"name": "r²SCAN", "program": "dft", "known_error": "On alloys and other crystals with few anions or none in our tests, it missed measured formation enthalpies by 0.05 eV per atom and volumes by 1.5% on average. Its competing phases and elements may have used any of our builds. Put on one zero, their energies agreed within 0.13 meV per atom in nine of ten, but about one magnetic run in fifty ended in another state."}, "notes": ["A learned potential took the relaxation's first steps, and DFT finished it. No distortion of lower symmetry was looked for, except any that an order of spins or orbitals brings, so the crystal may be unstable against one.", "The hull is built from a list of measured and predicted phases of these elements, in the same method. Most of those were relaxed by a learned potential and then loosely by DFT, which in a few left the potential's cell as it was.", "In our tests the cohesive energies of 22 transition metals missed by 0.4 eV per atom on average, and a compound carries its elements' errors in proportion.", "The states at the Fermi level are averaged over about 0.1 eV.", "A label such as Ni1 counts that element's sites, in the structure's order.", "The formation energy is relative to ferromagnetic fcc Ni, fcc Cu and α-rhombohedral B.", "Our list of phases has no other structure of this formula, so none was compared."], "structure": {"cell": {"a": 6.61, "b": 6.631, "c": 7.435}, "sites": [["Ni", "8l", 0, 0.1874, 0.2733], ["Ni", "8m", 0.3095, 0, 0.1775], ["Ni", "8n", 0.2166, 0.3168, 0], ["Cu", "2a", 0, 0, 0], ["B", "2c", 0.5, 0.5, 0], ["B", "4h", 0, 0.3484, 0.5], ["B", "4j", 0.5, 0, 0.3801]], "relaxed_in": "r²SCAN", "before_relaxation": {"source": "a calculated one from the Alexandria database", "space_group": "Immm", "cell": {"a": 6.683, "b": 6.712, "c": 7.5}, "sites": [["Ni", "8l", 0, 0.187, 0.2746], ["Ni", "8m", 0.3101, 0, 0.1782], ["Ni", "8n", 0.2166, 0.3171, 0], ["Cu", "2a", 0, 0, 0], ["B", "2c", 0.5, 0.5, 0], ["B", "4h", 0, 0.3502, 0.5], ["B", "4j", 0.5, 0, 0.3812]]}}, "values": {"formation_energy_eV_per_atom": -0.201, "energy_above_hull_meV_per_atom": 50, "cohesive_energy_eV_per_atom": 5.24, "band_gap_eV": 0.0, "states_at_fermi_level_per_eV_per_atom": 0.48, "unenhanced_sommerfeld_coefficient_mJ_per_K2_per_mol_of_atoms": 1.12, "density_g_per_cm3": 8.38, "volume_Å3_per_atom": 9.05, "magnetic_order": "none", "dimensions_of_bonding": 3, "is_polar": false, "nearest_neighbours_Å": {"B–B": 1.78, "Ni–B": 1.96, "Ni–Cu": 2.38}, "neighbours": {"Ni1": "3 B (1 at 2.00, 1 at 2.09 and 1 at 2.37 Å, the nearest two 69° apart), 1 Cu at 2.38 Å and 9 Ni at 2.45 to 2.63 Å", "Ni2": "3 B (1 at 1.96 and 2 at 2.08 Å), 1 Cu at 2.43 Å and 10 Ni at 2.45 to 2.69 Å", "Ni3": "4 B (2 at 2.08, 1 at 2.17 and 1 at 2.23 Å), 9 Ni at 2.43 to 2.69 Å and 1 Cu at 2.54 Å", "Cu": "12 Ni (4 at 2.38, 4 at 2.43 and 4 at 2.54 Å) [icosahedron]", "B1": "8 Ni (4 at 2.09 and 4 at 2.23 Å) and 2 B at 2.31 Å", "B2": "8 Ni (2 at 2.00, 4 at 2.08 and 2 at 2.17 Å) and 2 B at 2.01 and 2.31 Å", "B3": "1 B at 1.78 Å and 8 Ni (2 at 1.96, 4 at 2.08 and 2 at 2.37 Å)"}, "lowest_mixture_of_other_formulas": [{"formula": "Ni2B", "space_group": "I4/mcm", "share_of_atoms": 0.5, "formation_energy_eV_per_atom": -0.288, "structure_is_from": "the Materials Project"}, {"formula": "Ni3B", "space_group": "Pnma", "share_of_atoms": 0.444, "formation_energy_eV_per_atom": -0.241, "structure_is_from": "the Materials Project"}, {"formula": "Cu", "share_of_atoms": 0.056}], "energy_above_that_mixture_meV_per_atom": 50}, "notes_on_the_results": {"notes": ["No lower state came from starting with parallel spins."]}, "run_times": {"relaxation_and_ground_state": ["The learned potential PET-OMat, first guess at the structure, which DFT may not use (18 atoms): 9 s on 4 vCPUs (AMD EPYC).", "r²SCAN single point, 2 runs (18 atoms): 23 s (192 k-points, light settings) and 34 s (4×4×4 k-mesh, spin-polarised) on 4 vCPUs (Intel Xeon).", "r²SCAN single point, 3 runs (18 atoms): from 15 s (192 k-points, spin-polarised, light settings) to 23 s (576 k-points) on 16 vCPUs (Intel Xeon), summing to 56 s.", "r²SCAN relaxation (18 atoms, 256 k-points, 5 steps): 20 s on 16 vCPUs (Intel Xeon).", "r²SCAN single point with band energies (18 atoms, 288 k-points, bands at 244 k-points): 41 s on 16 vCPUs (Intel Xeon).", "Together these used 36 vCPU-minutes."]}}